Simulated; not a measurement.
{"formula": "Cs2KRhH6", "space_group": "Fm-3m", "property": "refractive index and optical absorption", "method": {"name": "r²SCAN by independent particles, moved to HSE06's gap, without excitons, local fields, phonons or spin–orbit coupling", "program": "dft", "known_error": "In our tests on 54 crystals with direct gaps over 1.2 eV, it missed the refractive index measured below the gap by 3% on average, while Abbe numbers were about a quarter too high, and absorption near the edge was often only half the measured."}, "notes": ["If this gap lies between the filled and the empty d levels of Rh, excitations within that shell can absorb light far below it.", "The onsets share the error of HSE06's gap. In our tests on 13 compounds of Ru, Rh or Os without moments, to which it gave under 2.3 eV, HSE06's gap was always wider than the measured one, by 0.35 eV on average.", "The remaining notes are on the crystal's structure and ground state.", "The gap in r²SCAN is typically 20 to 30% too narrow, by our tests."], "caution": "Some of these results are doubtful; see the notes after them.", "values": {"refractive_index_at_long_wavelengths": 1.85, "electronic_permittivity": 3.42, "refractive_index_at_589_nm": 1.9, "abbe_number": 25, "onset_of_direct_absorption_at_1_per_μm_eV": 4.66, "onset_above_band_gap_eV": 0.55, "onset_of_direct_absorption_at_10_per_μm_eV": 5.1, "direct_absorption_at_589_nm_per_μm": 0, "efficiency_of_an_ideal_solar_cell_0.5_μm_thick_by_direct_absorption_percent": 0.0}, "structure": {"cell": {"a": 8.846}, "sites": [["Cs", "8c", 0.25, 0.25, 0.25], ["K", "4a", 0, 0, 0], ["Rh", "4b", 0.5, 0.5, 0.5], ["H", "24e", 0.3103, 0, 0]], "relaxed_in": "r²SCAN", "starting_structure": "a calculated one from the Alexandria database"}, "ground_state": {"method": "r²SCAN", "program": "dft", "energy_above_hull_meV_per_atom": 6, "magnetic_order": "none"}, "notes_on_the_results": {"notes": ["Every transition is moved up by 1.11 eV, which makes the least direct gap 4.15 eV, as in HSE06. The band gap in HSE06 is 4.11 eV, and without phonons nothing is absorbed between the two.", "The transition across r²SCAN's least direct gap, at X, is forbidden or nearly so: its Kane energy 2|p|²/m is under 0.01 eV. The first transition at that point whose mean Kane energy is 1 eV or more lies 1.30 eV higher.", "Direct absorption that is under 1 per μm, but can still matter in a thick piece, begins at the least direct gap of 4.15 eV.", "Up to 11 eV, the mean ε₂, smoothed by 0.1 eV, has peaks of 4.2 at 5.5 eV, 7.6 at 6.3 eV, 4.2 at 8.2 eV and 1.9 at 9.7 eV.", "Spin–orbit coupling, which is left out, narrows the least direct gap by 0.10 eV, and may move the onsets by as much."]}, "run_times": {"this_property": ["HSE06 single point (10 atoms, 4×4×4 k-mesh): 9 s on 16 vCPUs (AMD EPYC).", "r²SCAN single point with independent-particle optics (10 atoms, 5×5×5 k-mesh, 66 bands, k·p interpolation between the k-points): 17 s on 4 vCPUs (AMD EPYC).", "r²SCAN single point with independent-particle optics (10 atoms, 5×5×5 k-mesh, 1 k-point for the optics, 23 empty bands): 7 s on 4 vCPUs (AMD EPYC).", "Together these used 4.0 vCPU-minutes."]}}